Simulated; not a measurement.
{"material": "amorphous SiO₂/largely crystalline HfO₂ with an oxide layer of 75% Ca and 25% Li", "family": "dipole layers between amorphous silica and largely crystalline hafnia", "design": {"dopant": "Ca", "codopant": "Li", "share": 25}, "added_cations_1e14_per_cm2": {"Ca": 5.44, "Li": 1.81}, "method": "Learned potentials made this structure. NEP89 quenched the two films, and PET-MAD relaxed them, and then, with every mass set to 25 u, melted the middle of the stack at 5000 K, held it at 3200 K for 4.5 ps, cooled it to 1400 K in 9 ps and then to 100 K, and relaxed it. r²SCAN at 500 eV (PAW, Γ point, dipole correction) then relaxed it for up to 12 steps, towards 0.12 eV/Å. Atoms tagged 0 stayed where the potentials put them, and those tagged 2 moved as one body. The undoped stacks' and crystalline oxides' values were calculated beforehand in the DFT code, with the same PAW files. A threshold shift is the vacuum step of a blank, which is the same stack with a layer of HfO₂, less this stack's.", "check_against_measurements": "This method missed its check: for six elements, differences between mean shifts were 0.32 V off, where 0.25 was allowed and predicting no change gives 0.44. That supports a large change's direction, and not its size. The other quantities are unchecked. No measured shift was compared for Ca. No measured shift was compared for Li.", "limits": "There is no silicon channel, gate metal or fixed charge, and the layer was put at the interface by hand. The potentials have no explicit long-range electrostatics. PET-MAD's energies favour large dipoles more than r²SCAN's do, so it probably exaggerates differences between layers. The slab's free faces can set its gap. The melt's height is fixed by an assumed volume for each oxide, which the added thickness mostly repeats.", "note": "This is one small glass. Its step scatters from glass to glass by 0.6 to 1.2 V, depending on the layer, so only the mean of many is a prediction. A state's shares are as the DFT code divides it among the atoms, and another division would give other shares.", "zero_of_the_shifts": "The blank only adds HfO₂ to HfO₂, which should shift nothing, yet its vacuum step lies 0.26 ± 0.05 V from that of the stack with no layer, for an unknown cause. So the zero of these shifts is unsure by about that much, and those from the blank were mostly more negative than the measured ones.", "threshold_shift_of_all_cells_V": {"mean": -0.834, "standard_error": 0.082, "cells": 124, "mean_from_the_stack_with_no_layer": -0.563}, "r2SCAN": {"vacuum_step_hafnia_less_silica_eV": -0.393, "slab_gap_eV": 4.149, "highest_filled_state_shares": {"O": 0.94, "Si": 0.0, "Hf": 0.05, "Li": 0.0, "Ca": 0.01}, "lowest_empty_state_shares": {"O": 0.63, "Si": 0.11, "Hf": 0.08, "Li": 0.06, "Ca": 0.12}, "threshold_shift_V": -1.606, "largest_force_left_eV_per_angstrom": 0.1, "dopants": {"Ca": {"effective_coordination_number": 4.71, "oxygen_bond_angstrom": 2.356, "share_of_its_oxygens_on_Si": 0.55, "share_of_its_oxygens_on_Hf": 0.76}, "Li": {"effective_coordination_number": 2.48, "oxygen_bond_angstrom": 1.82, "share_of_its_oxygens_on_Si": 1.0, "share_of_its_oxygens_on_Hf": 0.0}}, "Si_O_Si_bridges": 40, "oxygens_on_one_Si": 16, "O_O_bonds": 0}, "HSE06_on_that_structure": {"vacuum_step_hafnia_less_silica_eV": -0.464, "slab_gap_eV": 5.124}, "structure_from_the_learned_potentials": {"cell_angstrom": [10.5, 10.5, 28.0], "elements": "O O O O Si O O Si O O O Si O O Si O O Si O O O O O O O O O O Si O Si O Si O O Si O Si O O O O Si O Si O O Si O O Si Si Si O O Si O O O O O Si Si O Si Si O Si Si Si O O O O O O O O O O O Hf Hf O Hf Hf O O O O O O O O O O O O O Hf O Hf O Hf O O O Hf O O O O Hf O O O O O Hf O Hf O Hf Hf Hf Hf Hf Hf Hf Hf O O O Hf Hf O O Hf O O O Hf O Hf O Li O Ca O Li Ca O Ca Ca O Ca Ca O O", "tags": "101111010100111100110011010010011000100010010101010101110000000101001001112111112221212111222121222222121211122211112212112111112122122222221112111111111111111", "positions_angstrom": [[1.134, 1.809, 9.943], [8.316, 8.392, 5.384], [4.002, 3.468, 11.665], [4.173, 0.03, 15.231], [0.632, 3.228, 10.595], [8.981, 6.013, 10.149], [6.318, 6.711, 5.205], [4.106, 1.86, 11.639], [1.421, 1.264, 5.459], [5.986, 9.989, 10.523], [6.534, 1.057, 5.884], [5.37, 5.598, 5.897], [1.521, 0.17, 15.057], [4.18, 5.304, 9.717], [8.385, 1.032, 13.289], [0.582, 3.007, 12.196], [9.181, 1.003, 5.525], [1.27, 0.757, 8.756], [10.343, 6.328, 12.36], [7.832, 0.051, 12.114], [0.269, 9.429, 5.66], [5.67, 9.144, 5.692], [9.95, 0.647, 13.522], [2.958, 7.448, 8.806], [2.613, 5.385, 7.5], [8.014, 5.012, 12.58], [7.86, 4.992, 8.061], [8.038, 2.604, 7.242], [3.285, 4.762, 11.001], [3.978, 0.631, 5.66], [2.709, 4.539, 6.116], [8.041, 7.569, 12.049], [2.35, 8.622, 9.77], [3.137, 3.019, 6.413], [5.168, 0.045, 7.957], [8.206, 8.943, 8.284], [1.234, 9.712, 9.276], [0.126, 0.5, 6.043], [1.202, 4.577, 5.524], [2.591, 0.856, 7.829], [3.689, 9.473, 10.057], [9.595, 8.329, 7.706], [6.825, 8.054, 5.967], [3.0, 5.861, 12.126], [2.78, 1.459, 6.328], [4.301, 1.464, 10.066], [8.992, 4.563, 5.722], [8.822, 6.208, 11.825], [10.44, 6.802, 5.732], [5.458, 1.316, 12.394], [10.389, 5.257, 6.204], [2.792, 9.758, 15.555], [3.793, 6.082, 8.341], [2.332, 5.761, 15.534], [9.779, 3.65, 9.799], [6.197, 10.36, 12.115], [3.939, 5.173, 5.228], [8.042, 10.459, 7.719], [7.034, 8.044, 7.596], [0.086, 0.824, 7.655], [4.993, 6.322, 7.298], [9.786, 8.22, 6.09], [7.77, 4.099, 6.712], [8.353, 8.95, 9.831], [9.235, 4.966, 8.931], [4.794, 0.017, 9.525], [6.305, 4.276, 6.053], [5.329, 0.082, 6.334], [8.258, 3.912, 13.727], [7.97, 1.132, 6.607], [10.423, 5.112, 7.839], [1.735, 8.135, 11.161], [6.282, 0.485, 16.826], [9.784, 3.695, 19.182], [5.786, 7.105, 22.74], [1.701, 6.91, 18.13], [2.002, 3.115, 14.723], [5.049, 8.27, 16.646], [4.618, 0.058, 19.122], [2.882, 8.271, 14.832], [8.548, 1.854, 20.978], [1.828, 8.851, 22.367], [4.415, 0.102, 21.267], [2.033, 3.156, 18.502], [9.662, 3.604, 21.267], [0.23, 5.527, 18.565], [5.826, 5.348, 20.784], [7.831, 8.621, 15.823], [2.525, 9.149, 17.096], [9.815, 7.257, 19.181], [8.228, 7.1, 22.793], [2.976, 0.102, 22.791], [3.299, 5.352, 20.979], [4.62, 3.453, 19.215], [0.535, 7.104, 22.739], [4.448, 7.109, 19.142], [5.786, 3.601, 22.742], [0.578, 8.85, 20.782], [2.976, 3.601, 22.795], [1.828, 5.351, 22.367], [8.227, 0.101, 22.791], [7.08, 8.85, 22.368], [10.21, 8.903, 17.149], [1.828, 1.849, 22.367], [0.494, 4.22, 16.931], [0.576, 5.352, 20.781], [1.836, 0.576, 18.541], [8.445, 7.795, 17.578], [7.468, 9.319, 18.53], [3.299, 1.853, 20.978], [8.55, 8.851, 20.978], [8.548, 5.353, 20.977], [3.198, 7.116, 16.726], [9.345, 1.96, 17.095], [5.637, 9.269, 13.153], [7.489, 0.675, 14.582], [8.227, 3.603, 22.794], [5.826, 1.844, 20.785], [0.96, 9.124, 18.586], [0.576, 1.843, 20.783], [8.775, 3.922, 16.599], [6.798, 6.824, 18.244], [7.079, 1.85, 22.369], [5.587, 8.719, 18.617], [5.658, 5.165, 18.547], [2.488, 3.978, 16.536], [3.581, 1.792, 18.567], [1.351, 1.659, 13.618], [4.413, 3.603, 21.271], [0.291, 1.977, 18.617], [2.976, 7.101, 22.792], [5.827, 8.849, 20.784], [9.147, 5.825, 17.211], [9.665, 0.102, 21.266], [7.079, 5.351, 22.369], [3.299, 8.852, 20.977], [0.536, 3.604, 22.737], [4.414, 7.104, 21.268], [5.786, 0.103, 22.74], [0.535, 0.102, 22.739], [9.905, 0.179, 19.171], [6.096, 9.606, 15.448], [2.836, 1.184, 12.388], [9.664, 7.102, 21.265], [3.836, 2.429, 16.729], [1.247, 6.363, 11.204], [4.14, 5.265, 17.187], [5.678, 2.192, 15.498], [8.195, 2.55, 12.846], [7.014, 8.131, 10.672], [1.03, 5.08, 13.81], [7.034, 3.872, 17.727], [9.45, 10.443, 15.802], [9.723, 8.952, 11.493], [1.796, 4.381, 10.363], [3.53, 8.032, 12.725], [7.352, 1.187, 18.684], [9.624, 4.066, 14.597], [7.257, 3.808, 15.017]]}, "structure_after_r2SCAN": {"cell_angstrom": [10.5, 10.5, 28.0], "elements": "O O O O Si O O Si O O O Si O O Si O O Si O O O O O O O O O O Si O Si O Si O O Si O Si O O O O Si O Si O O Si O O Si Si Si O O Si O O O O O Si Si O Si Si O Si Si Si O O O O O O O O O O O Hf Hf O Hf Hf O O O O O O O O O O O O O Hf O Hf O Hf O O O Hf O O O O Hf O O O O O Hf O Hf O Hf Hf Hf Hf Hf Hf Hf Hf O O O Hf Hf O O Hf O O O Hf O Hf O Li O Ca O Li Ca O Ca Ca O Ca Ca O O", "tags": "101111010100111100110011010010011000100010010101010101110000000101001001112111112221212111222121222222121211122211112212112111112122122222221112111111111111111", "positions_angstrom": [[1.104, 1.787, 9.942], [8.316, 8.392, 5.384], [4.218, 3.5, 11.673], [4.479, 0.007, 14.956], [0.745, 3.268, 10.594], [8.937, 6.05, 10.105], [6.318, 6.711, 5.205], [4.308, 1.897, 11.591], [1.421, 1.264, 5.459], [6.102, 10.086, 10.415], [6.534, 1.057, 5.884], [5.37, 5.598, 5.897], [1.802, 0.139, 14.9], [4.309, 5.259, 9.632], [8.65, 1.138, 13.074], [0.802, 3.001, 12.176], [9.181, 1.003, 5.525], [1.27, 0.757, 8.756], [10.682, 5.81, 12.078], [8.073, 0.237, 11.841], [0.269, 9.429, 5.66], [5.67, 9.144, 5.692], [10.196, 0.679, 13.295], [2.974, 7.431, 8.87], [2.613, 5.385, 7.5], [8.134, 5.2, 12.59], [7.86, 4.992, 8.061], [8.038, 2.604, 7.242], [3.455, 4.728, 10.935], [3.978, 0.631, 5.66], [2.709, 4.539, 6.116], [8.793, 7.687, 12.141], [2.416, 8.657, 9.799], [3.137, 3.019, 6.413], [5.168, 0.045, 7.957], [8.206, 8.943, 8.284], [1.259, 9.709, 9.29], [0.126, 0.5, 6.043], [1.202, 4.577, 5.524], [2.591, 0.856, 7.829], [3.752, 9.516, 10.053], [9.595, 8.329, 7.706], [6.825, 8.054, 5.967], [3.195, 5.896, 11.983], [2.78, 1.459, 6.328], [4.415, 1.535, 10.007], [8.992, 4.563, 5.722], [9.175, 6.187, 11.772], [10.44, 6.802, 5.732], [5.672, 1.361, 12.332], [10.389, 5.257, 6.204], [3.105, 9.749, 15.359], [3.793, 6.082, 8.341], [2.805, 5.764, 15.311], [9.87, 3.714, 9.836], [6.459, 10.451, 11.958], [3.939, 5.173, 5.228], [8.042, 10.459, 7.719], [7.034, 8.044, 7.596], [0.086, 0.824, 7.655], [4.993, 6.322, 7.298], [9.786, 8.22, 6.09], [7.77, 4.099, 6.712], [8.366, 8.927, 9.83], [9.235, 4.966, 8.931], [4.855, 0.062, 9.513], [6.305, 4.276, 6.053], [5.329, 0.082, 6.334], [8.45, 4.01, 13.638], [7.97, 1.132, 6.607], [10.423, 5.112, 7.839], [1.818, 8.209, 11.208], [6.594, 0.467, 16.567], [10.155, 3.694, 18.896], [6.149, 7.115, 22.491], [2.059, 6.924, 17.911], [2.315, 3.089, 14.586], [5.412, 8.258, 16.407], [5.008, 0.087, 18.874], [3.177, 8.266, 14.646], [8.912, 1.864, 20.728], [2.192, 8.86, 22.117], [4.778, 0.112, 21.018], [2.36, 3.136, 18.235], [10.025, 3.614, 21.018], [0.584, 5.552, 18.319], [6.19, 5.358, 20.535], [8.167, 8.619, 15.585], [2.907, 9.159, 16.906], [10.188, 7.309, 18.931], [8.591, 7.11, 22.543], [3.339, 0.111, 22.542], [3.662, 5.362, 20.729], [4.956, 3.462, 18.976], [0.898, 7.113, 22.489], [4.781, 7.138, 18.886], [6.149, 3.611, 22.492], [0.941, 8.86, 20.532], [3.339, 3.611, 22.545], [2.191, 5.361, 22.117], [8.59, 0.111, 22.541], [7.444, 8.86, 22.118], [10.57, 8.892, 16.88], [2.192, 1.859, 22.117], [0.901, 4.384, 16.649], [0.94, 5.362, 20.531], [2.196, 0.56, 18.322], [8.797, 7.809, 17.349], [7.836, 9.355, 18.268], [3.662, 1.863, 20.728], [8.914, 8.861, 20.728], [8.911, 5.362, 20.727], [3.591, 7.112, 16.552], [9.76, 1.971, 16.822], [6.038, 9.238, 12.928], [7.746, 0.688, 14.323], [8.59, 3.613, 22.545], [6.19, 1.853, 20.535], [1.297, 9.093, 18.346], [0.939, 1.852, 20.533], [9.111, 3.921, 16.466], [7.148, 6.858, 18.052], [7.442, 1.86, 22.119], [5.963, 8.734, 18.385], [6.041, 5.166, 18.344], [2.893, 3.997, 16.349], [3.917, 1.786, 18.341], [1.605, 1.651, 13.517], [4.776, 3.613, 21.021], [0.644, 1.927, 18.394], [3.339, 7.111, 22.542], [6.19, 8.859, 20.535], [9.46, 5.839, 17.018], [10.028, 0.112, 21.016], [7.442, 5.361, 22.119], [3.662, 8.861, 20.728], [0.899, 3.613, 22.487], [4.777, 7.113, 21.018], [6.149, 0.112, 22.491], [0.898, 0.112, 22.489], [10.265, 0.151, 18.922], [6.432, 9.573, 15.215], [3.058, 1.154, 12.284], [10.028, 7.112, 21.016], [4.205, 2.416, 16.514], [1.538, 6.385, 11.126], [4.54, 5.267, 16.99], [5.918, 2.114, 15.162], [8.448, 2.675, 12.699], [7.389, 8.018, 11.016], [1.296, 5.051, 13.807], [7.42, 3.843, 17.633], [9.719, 10.432, 15.594], [9.999, 9.268, 11.267], [2.005, 4.281, 10.27], [3.774, 8.021, 12.588], [7.565, 1.268, 18.456], [9.835, 4.142, 14.473], [7.477, 3.805, 14.924]]}, "run_times": ["melt and quench of 2 cells with the learned potential PET-MAD, 64 runs (159 atoms): 1,928 to 5,851 s each on 4 vCPUs (AMD EPYC, Intel Xeon).", "r²SCAN relaxation, 124 runs (159 atoms): 124 to 1,254 s each on 16 vCPUs (AMD EPYC, Intel Xeon).", "HSE06 single point, 4 runs (159 atoms): 362 to 1,818 s each on 16 vCPUs (AMD EPYC, Intel Xeon)."]}